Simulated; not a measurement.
{"formula": "ScBr2Cl", "space_group": "C2/m", "property": "electric field gradients and quadrupole couplings", "method": {"name": "r²SCAN+rVV10", "program": "dft", "known_error": "In our tests on 74 crystals, 83 quadrupole couplings of various elements lay typically 10% from the measured ones, and within 25% four times in five, though small ones can be far off."}, "notes": ["The gradients are for atoms at rest. Vzz is the tensor's principal value of largest size. A coupling is the size of eQVzz/h, for the isotope's tabulated quadrupole moment Q (Stone, IAEA, INDC(NDS)-0833, 2021).", "The remaining notes are on the crystal's structure and ground state.", "The gap of a halide in r²SCAN+rVV10 is typically 25 to 35% too narrow, by our tests."], "values": {"sites": {"Sc": {"Vzz_1e21_V_per_m2": 0.4, "asymmetry": 0.68, "isotope": "45Sc", "quadrupole_coupling_size_MHz": 2.12, "highest_NQR_line_MHz": 0.431}, "Br": {"Vzz_1e21_V_per_m2": -12.7, "asymmetry": 0.18, "isotope": "79Br", "quadrupole_coupling_size_MHz": 94.8, "highest_NQR_line_MHz": 47.7}, "Cl": {"Vzz_1e21_V_per_m2": -5.5, "asymmetry": 0.37, "Vzz_axis": "at 89° to its shortest bond (to Sc)", "isotope": "35Cl", "quadrupole_coupling_size_MHz": 10.9, "highest_NQR_line_MHz": 5.56}}}, "structure": {"cell": {"a": 6.648, "b": 11.205, "c": 6.599, "beta": 109.04}, "sites": [["Sc", "4g", 0, 0.1641, 0], ["Br", "8j", 0.2464, 0.1732, 0.7567], ["Cl", "4i", 0.2103, 0, 0.2276]], "relaxed_in": "r²SCAN+rVV10", "starting_structure": "a calculated one, made by putting other elements into a structure from the Materials Project or the Crystallography Open Database and relaxing it with the learned potential PET-OMat"}, "ground_state": {"method": "r²SCAN+rVV10", "program": "dft", "energy_above_hull_meV_per_atom": 6, "magnetic_order": "none"}, "notes_on_the_results": {"notes": ["By Löwdin's projections, Cl's p orbital along the axis of Vzz holds 1.88 electrons, and the two across it 1.79 each on average. These counts move charge from anions to cations, so they compare only between sites with like neighbours, and to about 0.03 electron. In our tests an imbalance of under 0.2 electron followed the gradient poorly."]}, "run_times": {"this_property": ["r²SCAN+rVV10 single point with electric field gradients (8 atoms, 192 k-points): 20 s on 4 vCPUs (Intel Xeon).", "r²SCAN+rVV10 single point (8 atoms, 192 k-points): 32 s on 4 vCPUs (Intel Xeon).", "Together these used 3.5 vCPU-minutes."]}}